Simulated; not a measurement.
{"formula": "LuSc3(BO3)4", "space_group": "P-1", "property": "electric field gradients and quadrupole couplings", "method": {"name": "r²SCAN", "program": "dft", "known_error": "In our tests on 74 crystals, 83 quadrupole couplings of various elements lay typically 10% from the measured ones, and within 25% four times in five, though small ones can be far off."}, "notes": ["The gradients are for atoms at rest. Vzz is the tensor's principal value of largest size. A coupling is the size of eQVzz/h, for the isotope's tabulated quadrupole moment Q (Stone, IAEA, INDC(NDS)-0833, 2021). A site's number counts its element's sites in the structure's order.", "Spin–orbit coupling is left out, which can move the gradients at and beside Lu. In our tests it moved some heavy elements' by next to nothing, and Bi's in Bi₂Se₃ by over half.", "The remaining notes are on the crystal's structure and ground state.", "The gap in r²SCAN is typically 20 to 30% too narrow, by our tests."], "caution": "Some of these results are doubtful; see the notes after them.", "values": {"sites": {"Lu": {"Vzz_1e21_V_per_m2": -12.0, "asymmetry": 0.22, "isotope": "175Lu", "quadrupole_coupling_size_MHz": 1010, "highest_NQR_line_MHz": 215}, "Sc1": {"Vzz_1e21_V_per_m2": -2.63, "asymmetry": 0.57, "isotope": "45Sc", "quadrupole_coupling_size_MHz": 14.0, "highest_NQR_line_MHz": 2.9}, "Sc2": {"Vzz_1e21_V_per_m2": 2.18, "asymmetry": 0.81, "isotope": "45Sc", "quadrupole_coupling_size_MHz": 11.6, "highest_NQR_line_MHz": 2.31}, "Sc3": {"Vzz_1e21_V_per_m2": -1.76, "asymmetry": 0.24, "isotope": "45Sc", "quadrupole_coupling_size_MHz": 9.37, "highest_NQR_line_MHz": 2.0}, "B1": {"Vzz_1e21_V_per_m2": 2.76, "asymmetry": 0.02, "Vzz_axis": "at 90° to its shortest bond (to O)", "isotope": "11B", "quadrupole_coupling_size_MHz": 2.71, "highest_NQR_line_MHz": 1.36}, "B2": {"Vzz_1e21_V_per_m2": 2.76, "asymmetry": 0.02, "Vzz_axis": "at 89° to its shortest bond (to O)", "isotope": "11B", "quadrupole_coupling_size_MHz": 2.71, "highest_NQR_line_MHz": 1.35}, "O1": {"Vzz_1e21_V_per_m2": -5.92, "asymmetry": 0.8, "isotope": "17O", "quadrupole_coupling_size_MHz": 3.66, "highest_NQR_line_MHz": 1.0}, "O2": {"Vzz_1e21_V_per_m2": -5.69, "asymmetry": 0.95, "isotope": "17O", "quadrupole_coupling_size_MHz": 3.52, "highest_NQR_line_MHz": 0.94}, "O3": {"Vzz_1e21_V_per_m2": -5.85, "asymmetry": 0.87, "isotope": "17O", "quadrupole_coupling_size_MHz": 3.62, "highest_NQR_line_MHz": 0.978}, "O4": {"Vzz_1e21_V_per_m2": -5.52, "asymmetry": 0.92, "isotope": "17O", "quadrupole_coupling_size_MHz": 3.42, "highest_NQR_line_MHz": 0.915}, "O5": {"Vzz_1e21_V_per_m2": -5.71, "asymmetry": 0.84, "isotope": "17O", "quadrupole_coupling_size_MHz": 3.54, "highest_NQR_line_MHz": 0.96}, "O6": {"Vzz_1e21_V_per_m2": -5.54, "asymmetry": 0.99, "isotope": "17O", "quadrupole_coupling_size_MHz": 3.43, "highest_NQR_line_MHz": 0.909}}}, "structure": {"cell": {"a": 4.799, "b": 5.865, "c": 7.589, "alpha": 104.85, "beta": 90.05, "gamma": 90.03}, "sites": [["Lu", "1a", 0, 0, 0], ["Sc", "1b", 0, 0, 0.5], ["Sc", "1e", 0.5, 0.5, 0], ["Sc", "1h", 0.5, 0.5, 0.5], ["B", "2i", 0.0018, 0.4951, 0.7473], ["B", "2i", 0.4982, 0.9977, 0.2562], ["O", "2i", 0.1439, 0.3538, 0.6021], ["O", "2i", 0.1491, 0.6323, 0.8919], ["O", "2i", 0.2121, 0.9985, 0.2595], ["O", "2i", 0.286, 0.4974, 0.2506], ["O", "2i", 0.3525, 0.8541, 0.6058], ["O", "2i", 0.3669, 0.1487, 0.8896]], "relaxed_in": "r²SCAN", "starting_structure": "a guess, made by putting other elements into another crystal's structure, and relaxing or resizing it with learned potentials"}, "ground_state": {"method": "r²SCAN", "program": "dft", "energy_above_hull_meV_per_atom": 6, "magnetic_order": "none"}, "notes_on_the_results": {"notes": ["By Löwdin's projections, B1's p orbital along the axis of Vzz holds 0.51 electrons, and the two across it 0.64 each on average; B2's p orbital along the axis of Vzz holds 0.51 electrons, and the two across it 0.64 each on average. These counts move charge from anions to cations, so they compare only between sites with like neighbours, and to about 0.03 electron. In our tests an imbalance of under 0.2 electron followed the gradient poorly.", "Where the asymmetry is near 1, Vzz's sign and axis say little.", "The remaining notes are on the crystal's structure and ground state.", "Learned potentials relaxed some other structures of this formula and put them higher, and DFT didn't calculate them, so one may still be lower."]}, "run_times": {"this_property": ["r²SCAN single point with electric field gradients (20 atoms, 200 k-points): 18 s on 16 vCPUs (Intel Xeon).", "r²SCAN single point (20 atoms, 200 k-points): 18 s on 16 vCPUs (Intel Xeon).", "Together these used 9.6 vCPU-minutes."]}}